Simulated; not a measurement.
{"formula": "Sr3YCr2O8", "space_group": "P1", "property": "dielectric response", "method": {"name": "r²SCAN+U (U = 1 eV on Cr) finite displacements for the vibrations and the Born charges, by forces and Berry phases, and HSE06 perturbation theory for the electronic permittivity, at 0 K, in its magnetic order", "program": "dft", "known_error": "In our tests of this method on magnetic insulators in which HSE06 gave a value, most of them with a U, the electronic permittivity was typically 5% from the measured one (12 crystals, whose mean errors reached 10%), and the static one typically 7% (15, many measured at room temperature, whose mean errors reached 21%)."}, "notes": ["Perturbation theory here doesn't take r²SCAN with spin, so the electronic permittivity is HSE06's, on the same structure.", "The indices and the reflectance, at normal incidence, hold well below the gap and above the vibrations, and the polarisability is by Clausius and Mossotti's relation. A single permittivity is a mean over directions, and the single index and the reflectance follow from the mean electronic permittivity. The principal indices are listed lowest first, and the birefringence is their spread.", "Tensors have x along a and y in the plane of a and b, and a Born tensor is that of the atom at its site's listed position, with a row for each direction of the field. An element's sites are numbered in the structure's order.", "The listed frequencies are harmonic, at Γ and transverse, with each degenerate set given once. Stability away from Γ wasn't calculated.", "The static permittivity is for a cell that keeps its shape, so it leaves out any part from a piezoelectric strain.", "The remaining notes are on the crystal's structure and ground state.", "In our tests on oxides, the gap in r²SCAN with a U missed measured ones by 0.5 eV on average, and was about as often too wide as too narrow.", "r²SCAN+U can choose the wrong magnetic order, or give one to a crystal that really has none.", "With a U, an order of the d orbitals can distort a crystal far more than it really does."], "caution": "Some of these results are doubtful; see the notes after them.", "values": {"static_permittivity": 18.6, "electronic_permittivity": 4.56, "ionic_permittivity": 14.1, "refractive_index": 2.13, "principal_refractive_indices": [2.065, 2.1, 2.235], "birefringence": 0.17, "reflectance_below_the_gap": 0.131, "electronic_polarisability_Å3_per_formula_unit": 23.3, "static_permittivity_tensor": [[20.9, -3.5, -0.3], [-3.5, 19.8, 0.3], [-0.3, 0.3, 15.2]], "electronic_permittivity_tensor": [[4.66, -0.36, 0.01], [-0.36, 4.61, 0.04], [0.01, 0.04, 4.4]], "born_charges_e": [{"site": "Sr1", "mean": 2.51, "tensor": [[2.32, -0.06, 0.02], [0.09, 2.51, 0.01], [-0.02, 0.07, 2.7]]}, {"site": "Sr2", "mean": 2.55, "tensor": [[2.25, -0.13, -0.06], [0.16, 2.61, 0.13], [-0.01, 0.03, 2.78]]}, {"site": "Sr3", "mean": 2.46, "tensor": [[2.44, 0.1, -0.04], [-0.09, 2.24, -0.11], [0, -0.13, 2.69]]}, {"site": "Y", "mean": 3.76, "tensor": [[3.96, 0.09, -0.02], [-0.35, 3.36, -0.1], [0.07, 0, 3.97]]}, {"site": "Cr1", "mean": 3.19, "tensor": [[2.97, 0.73, -0.44], [0.99, 3.51, 0.63], [-0.02, 0.13, 3.09]]}, {"site": "Cr2", "mean": 5.83, "tensor": [[6.78, -1.76, -0.37], [-1.75, 6.17, 0.6], [0.16, 0.05, 4.54]]}, {"site": "O1", "mean": -2.64, "tensor": [[-2.67, 0.3, -0.2], [0.39, -1.98, 0.14], [-0.03, -0.01, -3.28]]}, {"site": "O2", "mean": -3.17, "tensor": [[-3.91, 2.12, -0.01], [2.14, -3.92, -0.15], [-0.02, -0.22, -1.67]]}, {"site": "O3", "mean": -2.51, "tensor": [[-3.26, -1.39, -0.07], [-0.9, -2.8, 0.17], [0.01, 0.12, -1.47]]}, {"site": "O4", "mean": -2.33, "tensor": [[-1.69, -0.04, 0.35], [-0.1, -2.24, -0.35], [-0.02, 0.03, -3.06]]}, {"site": "O5", "mean": -2.38, "tensor": [[-1.78, -0.1, -0.26], [-0.08, -1.75, 0.01], [-0.15, -0.06, -3.61]]}, {"site": "O6", "mean": -2.17, "tensor": [[-2.54, 0.79, 0.68], [0.71, -2.52, -0.59], [-0.02, 0.06, -1.45]]}, {"site": "O7", "mean": -2.5, "tensor": [[-2.84, -0.95, 0.07], [-1.46, -3.18, 0.04], [0.06, -0.07, -1.48]]}, {"site": "O8", "mean": -2.61, "tensor": [[-2.05, 0.31, 0.34], [0.26, -2.01, -0.42], [0, -0.01, -3.76]]}], "infrared_active_frequencies_cm-1": [110, 126, 130, 133, 141, 143, 153, 158, 173, 176, 181, 195, 212, 231, 235, 255, 271, 276, 280, 288, 292, 317, 339, 347, 362, 375, 398, 423, 440, 450, 453, 467, 505, 522, 573, 595, 606, 630, 735], "permittivity_that_each_adds": [0.22, 0.04, 0.19, 0.07, 0.11, 0.01, 0.04, 0.09, 0.48, 2.32, 0.82, 1.48, 0.1, 0.67, 0.06, 0.05, 0.75, 0.36, 0.04, 0.05, 0.05, 0.08, 1.44, 0.4, 0.99, 1.03, 0.17, 0.07, 0.28, 0.07, 0.22, 0.0, 0.05, 0.22, 0.04, 0.42, 0.54, 0.0, 0.03], "other_optical_frequencies_cm-1": [], "highest_polar_longitudinal_frequency_cm-1": 797}, "structure": {"cell": {"a": 5.42, "b": 5.421, "c": 6.686, "alpha": 66.14, "beta": 89.57, "gamma": 88.84}, "sites": [["Sr", "1a", 0, 0, 0], ["Sr", "1a", 0.0037, 0.7144, 0.5752], ["Sr", "1a", 0.5031, 0.5035, 0.9953], ["Y", "1a", 0.476, 0.1929, 0.5604], ["Cr", "1a", 0.5024, 0.858, 0.285], ["Cr", "1a", 0.9996, 0.3604, 0.2843], ["O", "1a", 0.0506, 0.1868, 0.6073], ["O", "1a", 0.2512, 0.1206, 0.2735], ["O", "1a", 0.2572, 0.5997, 0.2906], ["O", "1a", 0.4859, 0.7374, 0.6054], ["O", "1a", 0.5169, 0.0322, 0.93], ["O", "1a", 0.7458, 0.5758, 0.3173], ["O", "1a", 0.7468, 0.1077, 0.3], ["O", "1a", 0.9875, 0.5191, 0.976]], "relaxed_in": "r²SCAN+U (U = 1 eV on Cr)", "starting_structure": "a guess, made by putting other elements into a known structure and scaling its cell"}, "ground_state": {"method": "r²SCAN+U", "program": "dft", "energy_above_hull_meV_per_atom": 15, "magnetic_order": "antiferromagnetic", "kind_of_order_is_decided_in_this_method": false}, "notes_on_the_results": {"notes": ["Of the 14.1 that the ions add to the mean permittivity, 2.32 comes from the vibration at 176 cm⁻¹ (kinetic energy 40% O, 24% Sr, 20% Cr and 15% Y), 1.48 from that at 195 cm⁻¹ (42% Sr, 23% O, 19% Y and 15% Cr) and 1.44 from that at 339 cm⁻¹ (77% O and 20% Cr). The lowest vibration that adds 0.1 or more is at 110 cm⁻¹ (60% O and 32% Sr), and adds 0.22. The polar vibrations' mean frequency, weighted by what each adds and taken over inverse squares, is 226 cm⁻¹.", "The lowest optical vibration's kinetic energy is 60% O and 32% Sr, and the highest one's 100% O.", "Where the gap without exact exchange is narrow or closed, as it is here, HSE06's electronic permittivity can be far off.", "For comparison, the crystal was relaxed again and calculated wholly in PBEsol, with a U of 2.8 eV on Cr. Its volume there is 1.6% smaller. Its gap on the k-mesh is then 0.32 eV. That gives a mean electronic permittivity of 6.82 and a static one of 20.5, with the lowest vibration at 108 cm⁻¹. That relaxation, and any run in PBEsol with phonons or Berry phases, count in this record's times, but not in its values.", "The remaining notes are on the crystal's structure and ground state.", "The crystal's relaxation began in space group Amm2 with 14 atoms in the primitive cell, and didn't keep that symmetry.", "The magnetic order is undecided, since the lowest states are too close to rank with confidence.", "The gap depends on the order: in r²SCAN+U and on the same k-points, another state, with a net moment of 1.0 μB per formula unit, has a gap that is 0.07 eV wider."]}, "run_times": {"this_property": ["r²SCAN+U finite-difference Γ-point phonons with their ground state (28 atoms, 120 k-points, spin-polarised): 1.9 h on 16 vCPUs (AMD EPYC).", "r²SCAN+U single point with Berry-phase polarisation, 85 runs (28 atoms, 150 k-points, spin-polarised): 75 s to 4.8 min each on 16 vCPUs, summing to 3.5 h.", "HSE06 single point (28 atoms, 24 k-points, spin-polarised): 37 min on 16 vCPUs (AMD EPYC).", "HSE06 DFPT permittivity and Born charges with their ground state (28 atoms, 24 k-points, further k-points of its own for the field's response, spin-polarised): 32 min on 32 vCPUs (Intel Xeon).", "PBEsol+U single point, 9 runs (28 atoms, spin-polarised): from 21 s (36 k-points) to 90 s (144 k-points) on 16 vCPUs (AMD EPYC), summing to 6.2 min.", "PBEsol+U search for the lowest filling of the orbitals (28 atoms, 12 k-points, spin-polarised, light settings): 5.6 min on 4 vCPUs (AMD EPYC).", "PBEsol+U relaxation (28 atoms, 60 k-points, spin-polarised, 7 steps): 81 s on 16 vCPUs (AMD EPYC).", "PBEsol+U single point with band energies, 3 runs (28 atoms, 120 k-points, spin-polarised): from 60 s (bands at 15 k-points) to 2.6 min (bands at 240 k-points) on 16 vCPUs (AMD EPYC), summing to 5.3 min.", "PBEsol+U DFPT Γ-point phonons, permittivity and Born charges with their ground state (28 atoms, 120 k-points, further k-points of its own for the field's response, spin-polarised): 2.0 h on 16 vCPUs (Intel Xeon).", "Together these used 149 vCPU-hours."]}}